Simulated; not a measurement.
{"formula": "Bi2AlS4Cl", "space_group": "C2/m", "property": "refractive index and optical absorption", "method": {"name": "r²SCAN with spin–orbit coupling, by independent particles, with the shift that would give HSE06's gap without the coupling, and without excitons, local fields or phonons", "program": "dft", "known_error": "In our tests it missed 15 measured gaps of compounds of Tl, Pb or Bi by 0.4 eV on average, mostly too low, and eight refractive indices were 4% too high."}, "notes": ["Each transition is smeared by 0.1 eV, which limits how well an onset is placed.", "Local fields would lower the index and the absorption most for light polarised perpendicular to its layers. In our tests on four layered semiconductors, that index less the one within the layers was 0.2 to 0.6 too high, so a large birefringence may be half the real one, and a small one many times too small or of the wrong sign.", "The remaining notes are on the crystal's structure and ground state.", "Without spin–orbit coupling, the gap in r²SCAN+rVV10 of a compound of Pb, Bi or Po can be far wider than the real one, as it is in PbTe and Bi₂Te₃.", "With spin–orbit coupling a gap in r²SCAN+rVV10 is usually too narrow, so it needn't be nearer the real one than the gap without."], "values": {"refractive_index_at_long_wavelengths": 2.97, "electronic_permittivity": 8.85, "refractive_index_at_589_nm": 3.41, "refractive_index_at_589_nm_by_polarisation": {"nearly perpendicular to the ab plane": 3.21, "at 7° from a": 3.44, "along b": 3.55}, "birefringence_at_long_wavelengths": 0.229, "birefringence_at_589_nm": 0.342, "abbe_number": null, "onset_of_direct_absorption_at_1_per_μm_eV": 2.31, "onset_above_band_gap_eV": 0.18, "onset_of_direct_absorption_at_10_per_μm_eV": 2.63, "direct_absorption_at_589_nm_per_μm": 0, "efficiency_of_an_ideal_solar_cell_0.5_μm_thick_by_direct_absorption_percent": 15.1}, "structure": {"cell": {"a": 12.04, "b": 3.769, "c": 8.849, "beta": 117.28}, "sites": [["Bi", "4i", 0.2042, 0, 0.7397], ["Al", "2a", 0, 0, 0], ["S", "4i", 0.153, 0, 0.2928], ["S", "4i", 0.3883, 0, 0.0568], ["Cl", "2d", 0, 0.5, 0.5]], "relaxed_in": "r²SCAN+rVV10", "starting_structure": "a calculated one, made by putting other elements into a structure from the Materials Project or the Crystallography Open Database and relaxing it with the learned potential PET-OMat"}, "ground_state": {"method": "r²SCAN+rVV10", "program": "dft", "energy_above_hull_meV_per_atom": 11, "magnetic_order": "none"}, "notes_on_the_results": {"notes": ["Every transition is moved up by 0.35 eV, which without the coupling would make the least direct gap 2.55 eV, as in HSE06. The coupling narrows r²SCAN's least direct gap by 0.30 eV, to 1.89 eV, which the shift makes 2.25 eV. It narrows r²SCAN's band gap by 0.36 eV, and the same change turns the 2.49 eV in HSE06 into 2.13 eV.", "The polarisations' onsets lie close together: their spread, from where one reaches 1 per μm to where all do, is 0.06 eV.", "Up to 9 eV, the mean ε₂, smoothed by 0.1 eV, has peaks of 13 at 3.7 eV and 13 at 5.0 eV.", "The mean index rises by 0.5385 from 656 to 486 nm, for an Abbe number of 4.5, which doesn't count, since the crystal absorbs at or near those wavelengths.", "Sunlight (AM1.5G) offers 11.9 mA/cm² above the band gap of 2.13 eV, of which a film 500 nm thick on a mirror, with no reflection at its front, absorbs 9.0 by direct transitions. With only the radiative loss of a perfect absorber with that gap, a film's efficiency would be 15.1%.", "Without the coupling, by the same functional and shift, absorption would reach 1 per μm at 2.82 eV, which is 0.33 eV above its band gap of 2.49 eV; the spread between polarisations would be 0.46 eV; the index at 589 nm would be 3.15; a film's efficiency would be 7.2%."]}, "run_times": {"this_property": ["r²SCAN single point, 2 runs (8 atoms): 9 s (54 k-points) and 17 s (240 k-points) on 4 vCPUs (Intel Xeon).", "r²SCAN single point with band energies, 3 runs (8 atoms, 54 k-points): from 13 s (bands at 42 k-points) to 20 s (bands at 106 k-points) on 4 vCPUs (Intel Xeon), summing to 46 s.", "HSE06 single point with band energies (8 atoms, 54 k-points, bands at 7 k-points): 18 s on 16 vCPUs (Intel Xeon).", "r²SCAN+SOC single point with band energies (8 atoms, 54 k-points, with a search for the band edges over many further k-points): 9 s on 16 vCPUs (Intel Xeon).", "r²SCAN+SOC single point with independent-particle optics (8 atoms, 108 k-points, 2,916-point k-mesh for the optics, 132 bands): 4.8 min on 16 vCPUs (Intel Xeon).", "r²SCAN single point with independent-particle optics (8 atoms, 108 k-points, 2,916-point k-mesh for the optics, 66 bands): 36 s on 16 vCPUs (Intel Xeon).", "r²SCAN single point with independent-particle optics (8 atoms, 108 k-points, 66 bands, k·p interpolation between the k-points): 48 s on 4 vCPUs (Intel Xeon).", "Together these used 1.7 vCPU-hours."]}}